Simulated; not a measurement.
{"formula": "TlBr", "space_group": "Cmcm", "property": "band gap", "method": {"name": "HSE06, without phonons or spin–orbit coupling, but for the values that name the coupling", "program": "dft", "known_error": "In our tests on ten halides of Tl or Pb, HSE06 without spin–orbit coupling missed the measured gap by 0.3 eV on average, either way."}, "notes": ["HSE06's band edges were sought on its k-mesh, at points where the ground state's bands lie at or near their edges, and where its own levels pointed to a narrower gap. So a place that symmetry doesn't fix is usually taken from those bands, and is only rough.", "The change that spin–orbit coupling makes to the gap is from HSE06 made self-consistent with it.", "In our tests on five halides of Tl or Pb, HSE06's gap with the coupling was 0.4 to 1.0 eV narrower than the measured one.", "Coordinates of k are in the reciprocal axes of the conventional cell.", "The remaining notes are on the crystal's structure and ground state.", "A real form can lie above another if it is made at high pressure or temperature. DFT can also misrank two forms, as r²SCAN puts rutile above anatase, and hcp Co above bcc."], "values": {"band_gap_eV": 2.69, "gap_type": "direct", "valence_top_at": "near k = (0, 1, 0.4)", "conduction_bottom_at": "near k = (0, 1, 0.4)", "least_direct_gap_eV": 2.69, "band_gap_with_spin_orbit_eV": 2.44, "gap_type_with_spin_orbit": "indirect", "least_direct_gap_with_spin_orbit_eV": 2.48}, "measured": ["Measured on TlBr (Pm-3m): band gap 2.8 eV.", "Measured on TlBr (cubic, Pm-3m): band gap 2.68 eV (298 K).", "Measured on TlBr (cubic, Pm-3m): band gap 2.64 eV (4.2 K).", "Measured on TlBr (CsCl structure, Pm-3m): smallest direct gap 3.02 eV (4.2 K, X6+ to X6-).", "Measured on TlBr (Pm-3m): smallest direct gap 3.05 eV (optical).", "Measured on TlBr (Pm-3m): smallest direct gap 3.02 eV."], "structure": {"cell": {"a": 4.31, "b": 12.223, "c": 4.963}, "sites": [["Tl", "4c", 0, 0.1081, 0.25], ["Br", "4c", 0, 0.3628, 0.25]], "relaxed_in": "r²SCAN+rVV10", "starting_structure": "a calculated one from the Materials Project"}, "ground_state": {"method": "r²SCAN+rVV10", "program": "dft", "energy_above_hull_meV_per_atom": 9, "band_gap_eV": 2.37, "band_gap_with_spin_orbit_eV": 2.08, "magnetic_order": "none"}, "notes_on_the_results": {"notes": ["The remaining notes are on the crystal's structure and ground state.", "The crystal lies 9 meV per atom above another structure of this formula, a measured one (COD 9008825) in space group Pm-3m."]}, "run_times": {"this_property": ["HSE06 single point with band energies, 2 runs (4 atoms): 8 s (36 k-points, bands at 2 k-points) and 9 s (72 k-points, bands at 6 k-points) on 16 vCPUs (AMD EPYC).", "HSE06+SOC single point with band energies (4 atoms, 36 k-points, bands at 2 k-points): 34 s on 16 vCPUs (AMD EPYC).", "Together these used 14 vCPU-minutes."]}}